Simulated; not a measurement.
{"formula": "C9H13N4NdO9", "space_group": "P-1", "property": "band gap under pressure", "method": {"name": "r²SCAN+rVV10, from cells of slightly less and more volume with the shape and atoms relaxed, at 0 K", "program": "our DFT code", "known_error": "In our tests of r²SCAN on nine mostly stiff crystals without moments, the gap's dE/d ln V was on average 1.0 eV from the measured one and its dE/dP 7 meV per GPa, though a soft crystal's error per GPa can be many times that; none of those tests used our PAW files with 4f in the core."}, "notes": ["Its molecules, chains or layers are only weakly bound to one another, so the modulus, and any slope per GPa, is rough.", "With 4f held in the core, the band edges are those of the other electrons, and the real crystal may have a 4f level between them.", "The remaining notes are on the crystal's structure and ground state.", "Nd is calculated as trivalent, with its 4f electrons held in the core, so their moment and levels are left out. Its PAW file is pslibrary's, regenerated with an added f projector that was set by agreement with VASP.", "The gap in r²SCAN+rVV10 is usually too narrow, but the 4f levels that are left out, above all Pr's and Tb's, can really lie inside a wide gap, and make the real one narrower still."], "caution": "Some of these results are doubtful; see the notes after them.", "structure": {"cell": {"a": 7.811, "b": 9.681, "c": 10.36, "alpha": 117.75, "beta": 106.97, "gamma": 94.97}, "sites": [["Nd", "2i", 0.2159, 0.2064, 0.3091], ["C", "2i", 0.0095, 0.5843, 0.2731], ["C", "2i", 0.0179, 0.1968, 0.9519], ["C", "2i", 0.0516, 0.7011, 0.2365], ["C", "2i", 0.0616, 0.3144, 0.9036], ["C", "2i", 0.1365, 0.5963, 0.4189], ["C", "2i", 0.1484, 0.5448, 0.8265], ["C", "2i", 0.2192, 0.4432, 0.0028], ["C", "2i", 0.265, 0.558, 0.9646], ["C", "2i", 0.4306, 0.6917, 0.0719], ["O", "2i", 0.0767, 0.1197, 0.4517], ["O", "2i", 0.1342, 0.9125, 0.1294], ["O", "2i", 0.1258, 0.8732, 0.8256], ["O", "2i", 0.1365, 0.2145, 0.0743], ["O", "2i", 0.1559, 0.4688, 0.4188], ["O", "2i", 0.2185, 0.7379, 0.5367], ["O", "2i", 0.4504, 0.3894, 0.5815], ["O", "2i", 0.4498, 0.0851, 0.4129], ["O", "2i", 0.4985, 0.2722, 0.2571], ["N", "2i", 0.3309, 0.1453, 0.7233], ["N", "2i", 0.3434, 0.1061, 0.8301], ["N", "2i", 0.4723, 0.2721, 0.7811], ["N", "2i", 0.4912, 0.2058, 0.9604], ["H", "2i", 0.0367, 0.8491, 0.538], ["H", "2i", 0.1491, 0.1194, 0.5471], ["H", "2i", 0.1733, 0.8025, 0.3153], ["H", "2i", 0.1769, 0.6354, 0.7967], ["H", "2i", 0.1565, 0.9092, 0.9362], ["H", "2i", 0.2068, 0.957, 0.8227], ["H", "2i", 0.3061, 0.4529, 0.1109], ["H", "2i", 0.3827, 0.7343, 0.6793], ["H", "2i", 0.4491, 0.5028, 0.6367], ["H", "2i", 0.4412, 0.9711, 0.3552], ["H", "2i", 0.4219, 0.8594, 0.5577], ["H", "2i", 0.4657, 0.3509, 0.6569], ["H", "2i", 0.4972, 0.2383, 0.1505]], "relaxed_in": "r²SCAN+rVV10", "starting_structure": "a measured one from the Crystallography Open Database"}, "values": {"gap_slope_with_pressure_meV_per_GPa": -40.9, "gap_slope_with_log_volume_eV": 1.22, "least_direct_gap_slope_with_log_volume_eV": 0.99, "hydrostatic_bulk_modulus_GPa": 29.8}, "ground_state": {"method": "r²SCAN+rVV10", "program": "our DFT code", "energy_above_hull_meV_per_atom": 156, "band_gap_eV": 3.25, "magnetic_order_without_4f_moments": "none"}, "notes_on_the_results": {"notes": ["With 2% less and more volume (steps of 0.02 in ln V), and the shape and atoms relaxed, the pressure changes by +0.64 and −0.55 GPa, which is a bulk modulus of 29.8 GPa. Each 1% of volume changes a by 0.52%, b by 0.21% and c by 0.23%, and the angles too.", "The r²SCAN+rVV10 gap changes by −26 meV when squeezed and by +23 meV when stretched, so dE/d ln V is 1.22 eV and dE/dP is −40.9 meV per GPa.", "The least direct gap changes by −22 meV when squeezed and by +17 meV when stretched, so its dE/d ln V is 0.99 eV and its dE/dP is −33.2 meV per GPa.", "A slope of under 1 eV in the volume is within the method's error, so even its sign is unsure.", "The remaining notes are on the crystal's structure and ground state.", "Its volume ends 5% smaller than in the measured structure from which it began. The calculation leaves out thermal and zero-point expansion."]}, "run_times": {"this_property": ["Our DFT code, r²SCAN+rVV10 relaxation in a fixed cell, 9 runs (72 atoms, 80 k-points): from 49 s (5 steps) to 3.9 min (8 steps) on 16 vCPUs, summing to 19 min.", "Our DFT code, r²SCAN+rVV10 single point with band energies, 3 runs (72 atoms, bands at 65 k-points): from 20 s (3×3×3 k-mesh) to 63 s (18 k-points) on 16 vCPUs (AMD EPYC), summing to 1.9 min.", "Together these used 5.5 vCPU-hours."]}}